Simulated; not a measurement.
{"formula": "CsLiPu2F8", "space_group": "P2/m", "property": "relaxed structure and formation energy", "method": {"name": "r²SCAN", "program": "dft", "known_error": "On compounds of Pa to Cm in our tests, with or without rVV10, it missed over 50 measured formation enthalpies by 0.07 to 0.08 eV per atom and 147 volumes by 2.2% on average."}, "notes": ["A learned potential took the relaxation's first steps, and DFT finished it. No distortion of lower symmetry was looked for, except any that an order of spins or orbitals brings, so the crystal may be unstable against one.", "The values with spin–orbit coupling rest on a further run, with no atom moved and the spins started along c. All the others leave it out. With Pa to Cm we haven't tested the coupling's effect on the formation energy against measurement, and it can differ much between functionals and between programs.", "The hull is built from a list of measured and predicted phases of these elements, in the same method. Most of those were relaxed by a learned potential and then loosely by DFT, which in a few left the potential's cell as it was.", "In our tests the cohesive energies of Th to Cm missed by up to 1 eV per atom.", "The density takes Pu's mass number as 244.", "A label such as F1 counts that element's sites, in the structure's order.", "The formation energy is relative to bcc Cs, bcc Li, distorted δ-Pu (not its usual form, antiferromagnetic in r²SCAN, unlike the real metal) and F₂ molecules.", "Our list of phases has no other structure of this formula, so none was compared.", "A partly filled 5f shell has several states in r²SCAN, and a calculation can end in one that is up to 0.1 eV per atom above the lowest, with another gap and another ranking of the magnetic orders.", "The moments on plutonium are the spins alone, without the orbital moment, which opposes the spin and is usually as large or larger. The real moments on plutonium, and their order, may be quite different, or they may vanish. With five 5f electrons plutonium's real moment is about 1 μB at most, and with six it is zero, so a larger spin here doesn't mean a larger real moment.", "Plutonium has no stable isotope, so this crystal is radioactive.", "With spin–orbit coupling a gap in r²SCAN is usually too narrow, so it needn't be nearer the real one than the gap without.", "r²SCAN can choose the wrong magnetic order, or give one to a crystal that really has none."], "caution": "Some of these results are doubtful; see the notes after them.", "values": {"formation_energy_eV_per_atom": -3.705, "energy_above_hull_meV_per_atom": 109, "cohesive_energy_eV_per_atom": 5.02, "band_gap_eV": 0.96, "gap_is_direct": true, "least_direct_gap_eV": 0.96, "density_g_per_cm3": 6.29, "volume_Å3_per_atom": 17.17, "magnetic_order": "ferromagnetic", "kind_of_order_is_decided_in_this_method": false, "net_moment_μB_per_formula_unit": 10.0, "formation_energy_with_spin_orbit_eV_per_atom": -3.681, "band_gap_with_spin_orbit_eV": 0.76, "dimensions_of_bonding": 3, "is_polar": false, "nearest_neighbours_Å": {"Li–F": 1.8, "Pu–F": 2.3, "Cs–F": 2.88}, "neighbours": {"Cs": "8 F (2 at 2.88, 4 at 2.91 and 2 at 3.02 Å) [distorted CsF₈ cube]", "Li": "2 F at 1.80 Å (180° apart)", "Pu": "8 F at 2.30 to 2.58 Å", "F1": "1 Li at 1.80 Å, 2 Pu at 2.58 Å and 1 Cs at 3.02 Å", "F2": "2 Pu at 2.31 Å (126° apart) and 1 Cs at 2.88 Å", "F3": "2 Pu at 2.30 and 2.48 Å (105° apart)", "F4": "2 Pu at 2.37 and 2.40 Å (115° apart) and 2 Cs at 2.91 Å"}, "shortest_distances_of_other_pairs_Å": {"Li–Pu": 3.76, "Pu–Pu": 3.8, "Cs–Li": 3.85}, "lowest_mixture_of_other_formulas": [{"formula": "PuF3", "space_group": "P6_3cm", "share_of_atoms": 0.5, "formation_energy_eV_per_atom": -4.194, "structure_is_by_analogy": true}, {"formula": "Cs2PuF5", "space_group": "Pnma", "share_of_atoms": 0.333, "formation_energy_eV_per_atom": -3.565, "structure_is_from": "Alexandria"}, {"formula": "LiF", "space_group": "Fm-3m", "share_of_atoms": 0.167, "formation_energy_eV_per_atom": -3.171, "structure_is_from": "the Materials Project"}], "energy_above_that_mixture_meV_per_atom": 109}, "structure": {"cell": {"a": 6.664, "b": 4.111, "c": 7.709, "beta": 102.64}, "sites": [["Cs", "1a", 0, 0, 0], ["Li", "1c", 0, 0, 0.5], ["Pu", "2n", 0.451, 0.5, 0.7336], ["F", "2m", 0.2114, 0, 0.6911], ["F", "2m", 0.3877, 0, 0.253], ["F", "2n", 0.2779, 0.5, 0.4405], ["F", "2n", 0.3049, 0.5, 0.9873]], "relaxed_in": "r²SCAN", "before_relaxation": {"source": "a calculated one from the Alexandria database", "space_group": "P-1", "cell": {"a": 4.499, "b": 6.622, "c": 7.708, "alpha": 96.13, "beta": 94.53, "gamma": 90.75}, "sites": [["Cs", "1a", 0, 0, 0], ["Li", "1b", 0, 0, 0.5], ["Pu", "2i", 0.4319, 0.4669, 0.7394], ["F", "2i", 0.0611, 0.4384, 0.235], ["F", "2i", 0.1811, 0.1555, 0.682], ["F", "2i", 0.3871, 0.6919, 0.5289], ["F", "2i", 0.4693, 0.6984, 0.0023]]}}, "notes_on_the_results": {"notes": ["Another state ties with parallel spins, which are shown by convention.", "The lowest orders that were compared lie within 1 meV per magnetic atom of each other, so in this method the crystal would order only below about 10 K, if at all, unless other pairs of spins couple more strongly.", "The crystal's relaxation moved far from the starting structure.", "The crystal's relaxation began in space group P-1 with 12 atoms in the primitive cell, and ended within 0.03 Å of the higher symmetry of space group P2/m.", "Through its 8 F, Pu shares edges with 4 Pu. That count leaves out Cs and Li.", "The magnetic order is undecided, since the lowest states are too close to rank with confidence.", "The band gap is direct, at the zone-boundary point k = (0.5, 0, 0). Both edges of the gap belong to the majority spin. The valence bands are as high at Γ, to within 0.01 eV. r²SCAN puts the filled 5f levels of plutonium too high and the empty ones too low, so the real gap may be much wider than r²SCAN's, as it was by 1.5 to 2 eV in our tests of three dioxides. Here k is in the reciprocal axes of the conventional cell."]}, "run_times": {"relaxation_and_ground_state": ["The learned potential PET-OMat, first guess at the structure, which DFT may not use (12 atoms): 9 s on 4 vCPUs (Intel Xeon).", "r²SCAN single point, 4 runs (12 atoms, spin-polarised): from 87 s (60 k-points, light settings) to 5.5 min (45 k-points) on 4 vCPUs (Intel Xeon), summing to 11 min.", "r²SCAN single point, 23 runs (spin-polarised): from 20 s to 97 s (both of those: 24 atoms, 32 k-points, light settings) on 16 vCPUs, summing to 16 min.", "r²SCAN relaxation, 6 runs (spin-polarised): from 1.8 min (12 atoms, 192 k-points, 2 steps) to 19 min (12 atoms, 90 k-points, 25 steps) on 16 vCPUs (Intel Xeon), summing to 37 min.", "r²SCAN single point with band energies, 3 runs (12 atoms, spin-polarised): from 37 s (60 k-points, bands at 15 k-points) to 2.0 min (192 k-points, bands at 300 k-points) on 16 vCPUs (Intel Xeon), summing to 3.9 min.", "r²SCAN+SOC single point with band energies, 2 runs (12 atoms, 60 k-points): 2.3 min (bands at 15 k-points) and 14 min (with a search for the band edges over many further k-points) on 16 vCPUs (Intel Xeon).", "Together these used 20 vCPU-hours."]}}